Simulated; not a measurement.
{"formula": "Sc3As", "space_group": "Pnma", "property": "electric field gradients and quadrupole couplings", "method": {"name": "r²SCAN", "program": "dft", "known_error": "In our tests on 74 crystals, 83 quadrupole couplings of various elements lay typically 10% from the measured ones, and within 25% four times in five, though small ones can be far off."}, "notes": ["The gradients are for atoms at rest. Vzz is the tensor's principal value of largest size. A coupling is the size of eQVzz/h, for the isotope's tabulated quadrupole moment Q (Stone, IAEA, INDC(NDS)-0833, 2021). A site's number counts its element's sites in the structure's order."], "caution": "Some of these results are doubtful; see the notes after them.", "values": {"sites": {"Sc1": {"Vzz_1e21_V_per_m2": -1.84, "asymmetry": 0.35, "isotope": "45Sc", "quadrupole_coupling_size_MHz": 9.81, "highest_NQR_line_MHz": 2.07}, "Sc2": {"Vzz_1e21_V_per_m2": -1.74, "asymmetry": 0.38, "isotope": "45Sc", "quadrupole_coupling_size_MHz": 9.26, "highest_NQR_line_MHz": 1.95}, "As": {"Vzz_1e21_V_per_m2": -5.02, "asymmetry": 0.14, "Vzz_axis": "at 50° to its shortest bond (to Sc)", "isotope": "75As", "quadrupole_coupling_size_MHz": 37.7, "highest_NQR_line_MHz": 18.9}}}, "structure": {"cell": {"a": 6.877, "b": 8.632, "c": 5.865}, "sites": [["Sc", "4c", 0.0236, 0.25, 0.1418], ["Sc", "8d", 0.1803, 0.0473, 0.6432], ["As", "4c", 0.3744, 0.25, 0.9199]], "relaxed_in": "r²SCAN", "starting_structure": "a calculated one from the Alexandria database"}, "ground_state": {"method": "r²SCAN", "program": "dft", "energy_above_hull_meV_per_atom": 7, "magnetic_order": "none"}, "notes_on_the_results": {"notes": ["Among the atoms of As, Vzz lies along 2 different directions.", "By Löwdin's projections, As's p orbital along the axis of Vzz holds 1.42 electrons, and the two across it 1.38 each on average. These counts move charge from anions to cations, so they compare only between sites with like neighbours, and to about 0.03 electron. In our tests an imbalance of under 0.2 electron followed the gradient poorly.", "At Sc1 and Sc2, a coarser mesh of k-points may change the gradient by up to a quarter, or by 0.04 × 10²¹ V/m² where it is small."]}, "run_times": {"this_property": ["r²SCAN single point with electric field gradients, 2 runs (16 atoms): 12 s (240 k-points) and 19 s (540 k-points) on 16 vCPUs (AMD EPYC).", "r²SCAN single point (16 atoms, 240 k-points): 17 s on 16 vCPUs (AMD EPYC).", "Together these used 13 vCPU-minutes."]}}